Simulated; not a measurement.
{"material": "amorphous SiO₂/largely crystalline HfO₂ with an oxide layer of 75% Ba and 25% Sc", "family": "dipole layers between amorphous silica and largely crystalline hafnia", "design": {"dopant": "Ba", "codopant": "Sc", "share": 25}, "added_cations_1e14_per_cm2": {"Ba": 5.44, "Sc": 1.81}, "method": "Learned potentials made this structure. NEP89 quenched the two films, and PET-MAD relaxed them, and then, with every mass set to 25 u, melted the middle of the stack at 5000 K, held it at 3200 K for 4.5 ps, cooled it to 1400 K in 9 ps and then to 100 K, and relaxed it. r²SCAN at 500 eV (PAW, Γ point, dipole correction) then relaxed it for up to 12 steps, towards 0.12 eV/Å. Atoms tagged 0 stayed where the potentials put them, and those tagged 2 moved as one body. The undoped stacks' and crystalline oxides' values were calculated beforehand in the DFT code, with the same PAW files. A threshold shift is the vacuum step of a blank, which is the same stack with a layer of HfO₂, less this stack's.", "check_against_measurements": "This method missed its check: for six elements, differences between mean shifts were 0.32 V off, where 0.25 was allowed and predicting no change gives 0.44. That supports a large change's direction, and not its size. The other quantities are unchecked. No measured shift was compared for Ba. Measured with Sc alone, in other stacks: −0.05 V for a whole film of its oxide, with fixed charge taken out (Adachi et al., ECS Transactions 11(4), 157, 2007).", "limits": "There is no silicon channel, gate metal or fixed charge, and the layer was put at the interface by hand. The potentials have no explicit long-range electrostatics. PET-MAD's energies favour large dipoles more than r²SCAN's do, so it probably exaggerates differences between layers. The slab's free faces can set its gap. The melt's height is fixed by an assumed volume for each oxide, which the added thickness mostly repeats.", "note": "This is one small glass. Its step scatters from glass to glass by 0.6 to 1.2 V, depending on the layer, so only the mean of many is a prediction. A state's shares are as the DFT code divides it among the atoms, and another division would give other shares.", "zero_of_the_shifts": "The blank only adds HfO₂ to HfO₂, which should shift nothing, yet its vacuum step lies 0.26 ± 0.05 V from that of the stack with no layer, for an unknown cause. So the zero of these shifts is unsure by about that much, and those from the blank were mostly more negative than the measured ones.", "threshold_shift_of_all_cells_V": {"mean": -1.13, "standard_error": 0.088, "cells": 126, "mean_from_the_stack_with_no_layer": -0.873}, "r2SCAN": {"vacuum_step_hafnia_less_silica_eV": -1.902, "slab_gap_eV": 3.589, "highest_filled_state_shares": {"O": 0.94, "Si": 0.04, "Hf": 0.0, "Ba": 0.01, "Sc": 0.0}, "lowest_empty_state_shares": {"O": 0.43, "Si": 0.0, "Hf": 0.56, "Ba": 0.01, "Sc": 0.0}, "threshold_shift_V": 0.811, "largest_force_left_eV_per_angstrom": 0.104, "dopants": {"Ba": {"effective_coordination_number": 6.0, "oxygen_bond_angstrom": 2.762, "share_of_its_oxygens_on_Si": 0.48, "share_of_its_oxygens_on_Hf": 0.52}, "Sc": {"effective_coordination_number": 4.71, "oxygen_bond_angstrom": 2.052, "share_of_its_oxygens_on_Si": 0.3, "share_of_its_oxygens_on_Hf": 0.6}}, "Si_O_Si_bridges": 45, "oxygens_on_one_Si": 7, "O_O_bonds": 0}, "structure_from_the_learned_potentials": {"cell_angstrom": [10.5, 10.5, 30.0], "elements": "O O O Si O O Si Si O O O O O O Si O O Si Si O O O Si O O Si Si Si Si O O O Si Si O O O O O O O O O Si O Si O O O O O O Si Si Si O Si O Si O Si O O Si O Si Si O O O O O O O Hf Hf O O O Hf O O O Hf O Hf Hf O O O O Hf O Hf O O Hf O Hf O Hf O O Hf O Hf O O O O O O Hf O O O O Hf Hf Hf O O O O O Hf O Hf O O O Hf Hf Hf O O Hf O Hf O O O O O O Ba Ba O O O Ba O O O Sc O Ba O Sc Ba Ba", "tags": "01010100010011000111100111110000001010000111001100110011100000001111001121211112211112222111111121111222212212222111221122211112121121122122112111111111111111111", "positions_angstrom": [[1.491, 1.993, 9.053], [2.375, 4.02, 10.666], [9.067, 2.102, 5.547], [6.645, 8.941, 10.794], [9.126, 8.83, 7.704], [9.4, 6.156, 12.002], [10.117, 4.784, 8.428], [3.852, 3.66, 6.716], [1.049, 8.034, 7.771], [5.203, 8.326, 10.372], [8.272, 7.332, 5.704], [5.706, 0.946, 8.274], [7.636, 1.909, 10.158], [0.33, 10.221, 8.881], [5.2, 6.271, 7.33], [8.322, 10.027, 5.509], [3.523, 3.583, 8.276], [0.857, 0.744, 9.961], [2.437, 4.108, 12.333], [1.356, 3.214, 13.114], [7.68, 7.828, 11.232], [2.605, 4.09, 5.803], [10.39, 8.672, 8.707], [0.599, 8.092, 12.176], [7.249, 5.063, 10.712], [8.762, 2.027, 11.338], [6.83, 0.612, 12.95], [8.752, 4.927, 11.109], [1.323, 4.971, 6.178], [8.034, 4.657, 5.9], [4.728, 7.453, 6.324], [4.507, 6.543, 8.778], [7.152, 0.854, 9.025], [3.943, 8.838, 6.62], [2.672, 7.851, 10.416], [4.949, 4.838, 6.626], [9.951, 4.727, 9.992], [9.481, 3.463, 7.724], [6.614, 1.457, 5.828], [8.233, 0.871, 7.806], [0.058, 4.29, 5.438], [7.236, 9.886, 9.659], [2.572, 5.608, 12.832], [3.94, 7.931, 9.428], [1.112, 4.947, 7.806], [1.286, 8.006, 6.159], [10.192, 1.41, 10.888], [3.83, 1.928, 10.584], [4.82, 10.1, 6.194], [6.773, 6.34, 7.591], [8.934, 3.502, 11.957], [9.914, 8.034, 10.084], [9.26, 3.594, 6.107], [5.319, 1.043, 6.683], [2.825, 2.88, 9.6], [8.162, 6.285, 14.672], [4.315, 1.942, 12.189], [9.29, 6.03, 7.789], [9.034, 8.709, 6.08], [0.013, 8.662, 5.43], [8.076, 6.075, 6.708], [2.578, 8.879, 5.77], [1.52, 6.485, 5.681], [8.101, 0.973, 6.183], [6.208, 9.894, 12.052], [1.973, 8.726, 11.628], [9.438, 7.804, 11.696], [8.978, 8.646, 13.092], [3.565, 8.89, 8.199], [4.25, 2.17, 6.287], [3.713, 0.889, 13.248], [5.937, 1.898, 12.487], [6.89, 5.469, 23.863], [1.665, 9.497, 18.101], [4.178, 5.706, 23.963], [5.762, 8.527, 20.059], [9.385, 0.519, 18.948], [5.287, 3.519, 20.454], [2.256, 1.084, 16.433], [4.294, 1.803, 24.002], [8.202, 0.354, 24.005], [4.432, 4.517, 18.356], [2.415, 3.977, 20.734], [9.332, 9.424, 20.24], [4.952, 1.242, 17.8], [6.959, 7.396, 23.177], [1.396, 3.662, 22.394], [5.256, 7.419, 24.396], [10.476, 3.586, 23.982], [5.914, 0.211, 20.517], [9.972, 5.543, 16.84], [3.568, 5.366, 20.032], [1.701, 10.307, 11.048], [0.561, 0.692, 17.476], [8.342, 1.356, 21.514], [7.767, 4.136, 20.806], [9.552, 9.177, 23.798], [5.47, 6.546, 19.814], [8.081, 6.253, 16.696], [7.548, 8.859, 19.379], [9.079, 2.509, 19.729], [8.018, 8.155, 24.57], [8.305, 6.279, 22.032], [9.168, 5.206, 23.557], [5.685, 2.053, 22.57], [0.908, 4.551, 17.779], [2.708, 2.213, 22.921], [4.888, 5.493, 22.148], [0.773, 10.105, 20.661], [2.324, 5.119, 23.4], [2.973, 0.095, 24.162], [8.477, 9.11, 22.088], [6.38, 3.975, 22.415], [7.937, 5.996, 18.784], [0.266, 2.572, 18.078], [9.919, 0.389, 15.996], [10.251, 6.866, 24.043], [4.167, 9.033, 23.632], [7.495, 8.111, 14.311], [4.763, 1.623, 19.738], [4.625, 3.754, 24.477], [5.486, 0.114, 24.123], [8.013, 3.393, 23.461], [7.526, 2.795, 18.572], [2.067, 4.502, 16.189], [9.202, 5.859, 20.292], [10.13, 4.282, 19.598], [9.379, 1.898, 23.34], [7.588, 8.19, 16.336], [0.2, 0.448, 23.95], [4.2, 8.853, 18.882], [6.418, 4.551, 18.914], [6.822, 0.213, 22.497], [2.372, 9.054, 19.97], [2.471, 7.161, 20.905], [2.871, 7.446, 23.858], [1.681, 0.317, 22.429], [3.277, 9.572, 21.838], [1.288, 6.924, 22.651], [5.793, 8.867, 22.229], [0.298, 2.004, 21.814], [0.069, 5.301, 21.985], [0.83, 8.893, 22.766], [10.121, 7.637, 20.052], [6.639, 10.457, 14.417], [0.819, 0.743, 13.739], [0.352, 5.58, 14.17], [5.634, 7.728, 13.823], [4.089, 9.232, 15.84], [2.939, 8.828, 12.893], [4.006, 6.599, 16.704], [2.18, 5.847, 18.624], [6.468, 5.128, 16.873], [3.972, 3.471, 12.682], [4.482, 9.439, 13.925], [3.075, 0.684, 19.815], [3.896, 2.921, 15.743], [8.353, 1.049, 12.6], [3.509, 10.291, 17.36], [7.456, 0.237, 17.038], [5.265, 5.874, 11.925]]}, "structure_after_r2SCAN": {"cell_angstrom": [10.5, 10.5, 30.0], "elements": "O O O Si O O Si Si O O O O O O Si O O Si Si O O O Si O O Si Si Si Si O O O Si Si O O O O O O O O O Si O Si O O O O O O Si Si Si O Si O Si O Si O O Si O Si Si O O O O O O O Hf Hf O O O Hf O O O Hf O Hf Hf O O O O Hf O Hf O O Hf O Hf O Hf O O Hf O Hf O O O O O O Hf O O O O Hf Hf Hf O O O O O Hf O Hf O O O Hf Hf Hf O O Hf O Hf O O O O O O Ba Ba O O O Ba O O O Sc O Ba O Sc Ba Ba", "tags": "01010100010011000111100111110000001010000111001100110011100000001111001121211112211112222111111121111222212212222111221122211112121121122122112111111111111111111", "positions_angstrom": [[1.491, 1.993, 9.053], [2.311, 4.09, 10.604], [9.067, 2.102, 5.547], [6.602, 9.043, 10.811], [9.126, 8.83, 7.704], [9.344, 6.251, 11.948], [10.117, 4.784, 8.428], [3.852, 3.66, 6.716], [1.049, 8.034, 7.771], [5.219, 8.367, 10.335], [8.272, 7.332, 5.704], [5.706, 0.946, 8.274], [7.6, 1.968, 10.111], [0.333, 10.222, 8.867], [5.2, 6.271, 7.33], [8.322, 10.027, 5.509], [3.523, 3.583, 8.276], [0.828, 0.766, 9.941], [2.42, 4.28, 12.252], [1.379, 3.401, 13.1], [7.571, 7.973, 11.486], [2.605, 4.09, 5.803], [10.39, 8.672, 8.707], [0.643, 8.008, 12.091], [7.281, 5.205, 10.546], [8.741, 2.124, 11.268], [6.767, 0.82, 12.832], [8.749, 5.022, 11.038], [1.323, 4.971, 6.178], [8.034, 4.657, 5.9], [4.728, 7.453, 6.324], [4.507, 6.543, 8.778], [7.152, 0.854, 9.025], [3.943, 8.838, 6.62], [2.703, 7.912, 10.435], [4.949, 4.838, 6.626], [9.999, 4.768, 9.995], [9.481, 3.463, 7.724], [6.614, 1.457, 5.828], [8.233, 0.871, 7.806], [0.058, 4.29, 5.438], [7.302, 9.884, 9.656], [2.595, 5.776, 12.748], [3.948, 7.937, 9.424], [1.112, 4.947, 7.806], [1.286, 8.006, 6.159], [10.164, 1.488, 10.83], [3.818, 2.018, 10.546], [4.82, 10.1, 6.194], [6.773, 6.34, 7.591], [8.871, 3.598, 11.895], [9.796, 8.11, 10.076], [9.26, 3.594, 6.107], [5.319, 1.043, 6.683], [2.788, 2.927, 9.578], [7.969, 6.505, 14.384], [4.306, 2.126, 12.122], [9.29, 6.03, 7.789], [9.034, 8.709, 6.08], [0.013, 8.662, 5.43], [8.076, 6.075, 6.708], [2.578, 8.879, 5.77], [1.52, 6.485, 5.681], [8.101, 0.973, 6.183], [6.088, 10.154, 11.898], [1.97, 8.774, 11.63], [9.48, 7.899, 11.701], [9.134, 8.877, 13.02], [3.565, 8.89, 8.199], [4.25, 2.17, 6.287], [3.709, 1.1, 13.195], [5.93, 2.143, 12.412], [6.526, 6.007, 23.564], [1.337, 9.92, 17.83], [3.814, 6.244, 23.664], [5.443, 9.035, 19.779], [9.077, 0.985, 18.682], [4.962, 4.045, 20.194], [1.96, 1.461, 16.15], [3.93, 2.341, 23.703], [7.838, 0.892, 23.706], [4.155, 4.977, 18.101], [2.047, 4.518, 20.413], [9.017, 9.904, 19.968], [4.695, 1.715, 17.492], [6.595, 7.934, 22.878], [1.032, 4.2, 22.095], [4.892, 7.957, 24.097], [10.112, 4.124, 23.683], [5.573, 0.738, 20.214], [9.789, 5.912, 16.643], [3.315, 5.869, 19.782], [1.637, 10.342, 11.053], [0.292, 1.143, 17.263], [7.994, 1.877, 21.233], [7.428, 4.688, 20.522], [9.188, 9.714, 23.499], [5.187, 7.06, 19.55], [7.891, 6.546, 16.398], [7.234, 9.361, 19.098], [8.837, 2.97, 19.461], [7.654, 8.692, 24.27], [7.941, 6.817, 21.733], [8.804, 5.744, 23.258], [5.321, 2.59, 22.27], [0.721, 4.999, 17.653], [2.344, 2.75, 22.622], [4.524, 6.031, 21.849], [0.458, 10.646, 20.357], [1.96, 5.656, 23.101], [2.609, 0.633, 23.863], [8.113, 9.647, 21.789], [6.016, 4.512, 22.116], [7.633, 6.484, 18.475], [0.033, 3.013, 17.939], [9.642, 0.84, 15.799], [9.887, 7.404, 23.744], [3.803, 9.57, 23.333], [7.439, 8.371, 14.034], [4.45, 2.146, 19.399], [4.261, 4.291, 24.178], [5.122, 0.651, 23.824], [7.649, 3.931, 23.162], [7.258, 3.254, 18.327], [1.84, 4.87, 16.052], [8.853, 6.352, 20.011], [9.816, 4.785, 19.354], [9.015, 2.436, 23.04], [7.54, 8.484, 16.037], [-0.164, 0.986, 23.651], [3.857, 9.321, 18.661], [6.153, 5.003, 18.625], [6.458, 0.751, 22.198], [2.022, 9.505, 19.691], [2.161, 7.66, 20.67], [2.507, 7.984, 23.559], [1.317, 0.854, 22.13], [2.918, 10.136, 21.531], [0.924, 7.461, 22.352], [5.428, 9.405, 21.93], [-0.08, 2.561, 21.486], [-0.294, 5.832, 21.7], [0.466, 9.43, 22.466], [9.834, 8.13, 19.825], [6.566, 10.625, 14.266], [0.705, 0.876, 13.666], [0.316, 5.776, 14.074], [5.527, 7.988, 13.703], [3.977, 9.615, 15.749], [2.842, 8.985, 12.939], [3.787, 6.996, 16.412], [1.968, 6.414, 18.354], [6.225, 5.474, 16.583], [3.964, 3.658, 12.581], [4.422, 9.695, 13.849], [2.772, 1.196, 19.371], [3.609, 3.289, 15.442], [8.315, 1.16, 12.525], [3.233, 10.744, 17.154], [7.18, 0.592, 16.818], [5.391, 5.972, 11.939]]}, "run_times": ["melt and quench of 2 cells with the learned potential PET-MAD, 64 runs (161 atoms): 2,143 to 4,355 s each on 4 vCPUs (AMD EPYC, Intel Xeon).", "r²SCAN relaxation, 127 runs (161 atoms): 105 to 1,159 s each on 16 vCPUs (AMD EPYC, Intel Xeon).", "HSE06 single point, 4 runs (161 atoms): 403 to 1,160 s each on 16 vCPUs (AMD EPYC, Intel Xeon)."]}